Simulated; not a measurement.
{"formula": "NaI", "space_group": "Fm-3m", "property": "the optical frequencies, with the atoms that move in each", "method": {"name": "lattice dynamics at Γ, starting from the crystal as relaxed in optB86b-vdW", "program": "VASP 6.6.1", "run_in": "optB86b-vdW", "as_run": ["VASP calculated the vibrations at Γ from displacements in optB86b-vdW, for the relaxed crystal."], "in_general": "The harmonic frequencies at the zone centre of the primitive cell are calculated in the ground state's own method and magnetic order, for a metal or an insulator. They leave out the longitudinal shift, anharmonicity and the rest of the zone, so they can't show that a crystal is stable. Against 15 or more crystals' measurements, r²SCAN's and HSE06's highest frequency was typically 2 or 3% off, more if soft. Our DFT code gives the force constants, or VASP the forces on displaced atoms, from which our own scripts take them. The scripts impose the crystal's symmetry and the acoustic sum rule, and find the modes."}, "notes": ["VASP calculated the vibrations at Γ from displacements in optB86b-vdW, for the relaxed crystal."], "structure": {"cell": {"a": 6.435}, "sites": [["Na", "4a", 0, 0, 0], ["I", "4b", 0.5, 0.5, 0.5]], "relaxed_in": "optB86b-vdW", "starting_structure": "a measured one from the Crystallography Open Database"}, "values": {"lowest_optical_vibration_at_Γ_in_cm⁻¹": 121, "highest_vibration_at_Γ_without_the_longitudinal_shift_in_cm⁻¹": 121}, "notes_on_the_results": {"notes": ["Optical vibrations at Γ in cm⁻¹: 121 (×3). Its kinetic energy is 85% Na and 15% I. In a polar crystal these are the transverse frequencies.", "Each element's frequency in cm⁻¹, if one of its atoms moved in every primitive cell, all in step, with the other atoms held, as a root mean square over sites and directions: Na 112 and I 48. The root mean square of all the frequencies at Γ, with the three acoustic ones as zero, is 86 cm⁻¹."]}, "run_times": {"this_calculation": ["VASP, optB86b-vdW forces in one displaced cell for Γ phonons, 2 runs (2 atoms, 5×5×5 k-mesh): 20 to 26 s each on 16 vCPUs."]}}